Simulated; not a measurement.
{"formula": "Ca3Pd7In2", "space_group": "R-3m", "property": "Bader charges", "method": {"name": "r²SCAN, with Bader's analysis of the density", "program": "our DFT code", "known_error": "In our tests on over 100 crystals, our DFT code's and VASP's mean charges of an element differed by 0.01 e in the median, and by about 0.3 e at most, in perchlorates, where our DFT code's match a calculation with all the electrons."}, "notes": ["Sites are numbered by element in the order of the structure's list, and are given only where an element's atoms differ by 0.05 e or more.", "A Bader charge is not an oxidation state: in a salt it's usually smaller, and in an alloy it also counts how the atoms share the space.", "Our own script averages the atoms' charges, and gives any maximum of the density on a bond between two like atoms of a non-metal or metalloid to those atoms.", "Electrons between the atoms, as in an electride, count as an atom's unless the density has a maximum there."], "values": {"mean_charges_e": {"Ca": 1.4, "Pd": -0.7, "In": 0.35}, "charges_of_unlike_sites_e": {"Pd1": -0.63, "Pd2": -0.71}, "mean_basin_volumes_Å3": {"Ca": 14.4, "Pd": 22.1, "In": 18.7}}, "structure": {"cell": {"a": 5.624, "c": 25.78}, "sites": [["Ca", "3a", 0, 0, 0], ["Ca", "6c", 0, 0, 0.14], ["Pd", "3b", 0, 0, 0.5], ["Pd", "18h", 0.1658, 0.8342, 0.2497], ["In", "6c", 0, 0, 0.3335]], "relaxed_in": "r²SCAN", "starting_structure": "a calculated one from the Alexandria database"}, "ground_state": {"method": "r²SCAN", "program": "our DFT code", "energy_above_hull_meV_per_atom": 46, "magnetic_order": "none"}, "run_times": {"this_property": ["Our DFT code, r²SCAN single point with Bader charges (12 atoms, 392 k-points): 27 s on 4 vCPUs (AMD EPYC)."]}}